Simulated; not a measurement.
{"formula": "Pd6Au2Sb", "space_group": "C2/m", "property": "optical response and colour of a metal", "method": {"name": "r²SCAN", "program": "dft", "known_error": "In our tests on 21 metals, its reflectance near 633 nm missed the measured one by 4 percentage points in the median, but by 19 to 28 in copper, TiN and AuAl₂, and in an earlier test by 38 in VN."}, "notes": ["The spectrum is that of independent particles, without local fields or spin–orbit coupling. The free electrons' damping isn't calculated, but taken as 0.1 eV. The transitions between bands are smeared by 0.1 eV, and their lifetimes, which would smooth peaks and dips, are left out.", "A reflectance is a flat surface's at normal incidence, and the colour is that of its mirror reflection in daylight. They and ε are means over polarisations. The film is free-standing and has that mean ε, and the sunlight is AM1.5G. The sphere is far smaller than the wavelength, and a value for a range is a mean over photon energy.", "r²SCAN puts the filled d bands of Au too high, so any transitions from them begin too low, in a true metal by some tenths of an eV.", "The lowest plasmon is taken as the first energy at which ε₁ rises through zero with an ε₂ under 2, or under 5 if that zero is sharp."], "structure": {"cell": {"a": 8.73, "b": 4.126, "c": 8.353, "beta": 105}, "sites": [["Pd", "4i", 0.0091, 0, 0.3326], ["Pd", "4i", 0.3393, 0, 0.4446], ["Pd", "4i", 0.3431, 0, 0.1066], ["Au", "4i", 0.3163, 0, 0.7616], ["Sb", "2a", 0, 0, 0]], "relaxed_in": "r²SCAN", "starting_structure": "a calculated one from the Alexandria database"}, "values": {"unscreened_plasma_energy_of_free_electrons_eV": 3.95, "least_unscreened_plasma_energy_over_polarisations_eV": 3.7, "polarisation_of_plasmon_and_onset": "in the direction in which the crystal conducts best", "lowest_plasmon_eV": null, "interband_onset_eV": null, "reflectance_percent": {"450 nm": 57, "550 nm": 64, "633 nm": 67, "650 nm": 67}, "permittivity_at_633_nm": {"ε1": -12, "ε2": 20}, "interband_ε2": {"0.5 eV": 100, "0.75 eV": 82, "1 eV": 53, "1.25 eV": 38, "1.5 eV": 29, "2 eV": 19, "3 eV": 9.7, "5 eV": 5.8}, "plasmonic_quality_−ε1/ε2_at_633_nm": 0.59, "colour_CIELAB": {"L*": 84, "a*": 0, "b*": 7, "C*": 7}, "sunlight_absorbed_by_an_opaque_piece_percent": 33, "daylight_through_a_10_nm_film_percent": 25, "width_of_hyperbolic_range_eV": 0.0, "absorption_of_a_small_sphere_in_water_um2_per_um3": {"400 to 700 nm": 19, "700 to 1350 nm": 3.8}, "mean_interband_ε2_from_800_to_2500_nm": 57}, "ground_state": {"method": "r²SCAN", "program": "dft", "energy_above_hull_meV_per_atom": 65, "magnetic_order": "none"}, "notes_on_the_results": {"notes": ["The free electrons' plasma energy is 3.95 eV (4.3 at 27° from c, 3.8 at 42° from a and 3.7 along b). The plasmon is given for light polarised in the direction in which the crystal conducts best. That polarisation's ε₁ first rises through zero at 8.33 eV, but with an ε₂ of 3.0 that is too damped to count as a plasmon. With such a loss a zero counts only if its width is under a fifth of its energy, and this one's width is 5.66 eV. That polarisation has no plasmon up to 24 eV.", "For light polarised in the direction in which the crystal conducts best, the ε₂ of the transitions between bands is already over 1 at 0.3 eV, the lowest energy that is looked at, so no onset is given.", "At 633 nm, depending on the polarisation, the reflectance runs from 64 to 71%, a contrast of 7 points.", "The absorption of a small sphere of it in water has no strong, clear peak between 0.5 and 5 eV, but rises to 76 μm² per μm³ by 5 eV. The sphere's plasmon needs ε₁ near −3.5 and a small ε₂.", "From 7.23 eV to 8 eV, the highest that is looked at, ε₁ is negative for one polarisation and positive for another, and that is the widest of several such stretches. But to count as hyperbolic it has to be larger in size than ε₂ in both, and no such range is 0.05 eV wide. Within that stretch it comes nearest at 7.76 eV, where ε is −0.56 + 3.6i along b and 0.30 + 3.6i nearly perpendicular to the bc plane."]}, "run_times": {"this_property": ["r²SCAN single point with independent-particle optics (9 atoms, 450 k-points, 225-point k-mesh for the optics, 156 bands, k·p interpolation between the k-points): 9.6 min on 4 vCPUs (Intel Xeon)."]}}